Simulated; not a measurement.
{"formula": "W10O29", "space_group": "P2/m", "property": "electric field gradients and quadrupole couplings", "method": {"name": "r²SCAN+U (U = 3 eV on W)", "program": "dft", "known_error": "In our tests on 74 crystals, none a known magnet or with a U, 83 quadrupole couplings lay typically 10% from the measured ones, but small ones can be far off, and in four salts with nearly degenerate d orbitals Fe's Mössbauer splittings were mostly 1.6 to 3 times too large."}, "notes": ["The gradients are for atoms at rest. Vzz is the tensor's principal value of largest size. A coupling is the size of eQVzz/h, for the isotope's tabulated quadrupole moment Q (Stone, IAEA, INDC(NDS)-0833, 2021). A site's number counts its element's sites in the structure's order.", "Spin–orbit coupling is left out, which can move the gradients at and beside W. In our tests it moved some heavy elements' by next to nothing, and Bi's in Bi₂Se₃ by over half.", "The gradients are those of the magnetic state, whose order, uneven filling of the orbitals or slight distortion can give a site a gradient or an asymmetry that the structure's symmetry forbids. Where it makes a site's atoms differ, the largest is given. An NQR line leaves out the hyperfine field of that order, which would split it.", "The remaining notes are on the crystal's structure and ground state.", "r²SCAN+U can choose the wrong magnetic order, or give one to a crystal that really has none."], "caution": "Some of these results are doubtful; see the notes after them.", "values": {"sites": {"W1": {"Vzz_1e21_V_per_m2": -11.8, "asymmetry": 0.51}, "W2": {"Vzz_1e21_V_per_m2": -12.7, "asymmetry": 0.99}, "W3": {"Vzz_1e21_V_per_m2": -12.1, "asymmetry": 0.74}, "W4": {"Vzz_1e21_V_per_m2": -15.6, "asymmetry": 0.94}, "W5": {"Vzz_1e21_V_per_m2": 21.9, "asymmetry": 0.9}, "W6": {"Vzz_1e21_V_per_m2": 10.2, "asymmetry": 0.62}, "W7": {"Vzz_1e21_V_per_m2": 11.9, "asymmetry": 0.82}, "W8": {"Vzz_1e21_V_per_m2": 14.4, "asymmetry": 0.22}, "W9": {"Vzz_1e21_V_per_m2": -12.9, "asymmetry": 0.97}, "W10": {"Vzz_1e21_V_per_m2": -26.3, "asymmetry": 0.7}, "O1": {"Vzz_1e21_V_per_m2": -3.01, "asymmetry": 0.98, "isotope": "17O", "quadrupole_coupling_size_MHz": 1.87, "highest_NQR_line_MHz": 0.495}, "O2": {"Vzz_1e21_V_per_m2": 3.79, "asymmetry": 0.17, "Vzz_axis": "towards a neighbouring W", "isotope": "17O", "quadrupole_coupling_size_MHz": 2.35, "highest_NQR_line_MHz": 0.7}, "O3": {"Vzz_1e21_V_per_m2": 3.81, "asymmetry": 0.18, "Vzz_axis": "towards a neighbouring W", "isotope": "17O", "quadrupole_coupling_size_MHz": 2.36, "highest_NQR_line_MHz": 0.703}, "O4": {"Vzz_1e21_V_per_m2": 3.4, "asymmetry": 0.11, "Vzz_axis": "towards a neighbouring W", "isotope": "17O", "quadrupole_coupling_size_MHz": 2.1, "highest_NQR_line_MHz": 0.629}, "O5": {"Vzz_1e21_V_per_m2": 3.58, "asymmetry": 0.12, "Vzz_axis": "towards a neighbouring W", "isotope": "17O", "quadrupole_coupling_size_MHz": 2.22, "highest_NQR_line_MHz": 0.663}, "O6": {"Vzz_1e21_V_per_m2": 2.02, "asymmetry": 1.0, "isotope": "17O", "quadrupole_coupling_size_MHz": 1.25, "highest_NQR_line_MHz": 0.332}, "O7": {"Vzz_1e21_V_per_m2": 3.13, "asymmetry": 0.37, "Vzz_axis": "towards a neighbouring W", "isotope": "17O", "quadrupole_coupling_size_MHz": 1.93, "highest_NQR_line_MHz": 0.566}, "O8": {"Vzz_1e21_V_per_m2": 3.06, "asymmetry": 0.24, "Vzz_axis": "towards a neighbouring W", "isotope": "17O", "quadrupole_coupling_size_MHz": 1.89, "highest_NQR_line_MHz": 0.562}, "O9": {"Vzz_1e21_V_per_m2": 3.52, "asymmetry": 0.53, "Vzz_axis": "towards a neighbouring W", "isotope": "17O", "quadrupole_coupling_size_MHz": 2.18, "highest_NQR_line_MHz": 0.622}, "O10": {"Vzz_1e21_V_per_m2": 3.47, "asymmetry": 0.16, "Vzz_axis": "towards a neighbouring W", "isotope": "17O", "quadrupole_coupling_size_MHz": 2.15, "highest_NQR_line_MHz": 0.641}, "O11": {"Vzz_1e21_V_per_m2": 3.57, "asymmetry": 0.08, "Vzz_axis": "at 16° to its shortest bond (to W)", "isotope": "17O", "quadrupole_coupling_size_MHz": 2.21, "highest_NQR_line_MHz": 0.663}, "O12": {"Vzz_1e21_V_per_m2": 3.51, "asymmetry": 0.03, "Vzz_axis": "towards a neighbouring W", "isotope": "17O", "quadrupole_coupling_size_MHz": 2.17, "highest_NQR_line_MHz": 0.651}, "O13": {"Vzz_1e21_V_per_m2": 3.03, "asymmetry": 0.75, "Vzz_axis": "towards a neighbouring W", "isotope": "17O", "quadrupole_coupling_size_MHz": 1.88, "highest_NQR_line_MHz": 0.517}, "O14": {"Vzz_1e21_V_per_m2": -5.26, "asymmetry": 0.96, "Vzz_axis": "along b", "isotope": "17O", "quadrupole_coupling_size_MHz": 3.25, "highest_NQR_line_MHz": 0.866}, "O15": {"Vzz_1e21_V_per_m2": 3.25, "asymmetry": 0.17, "Vzz_axis": "towards a neighbouring W", "isotope": "17O", "quadrupole_coupling_size_MHz": 2.01, "highest_NQR_line_MHz": 0.599}, "O16": {"Vzz_1e21_V_per_m2": 3.64, "asymmetry": 0.08, "Vzz_axis": "towards a neighbouring W", "isotope": "17O", "quadrupole_coupling_size_MHz": 2.25, "highest_NQR_line_MHz": 0.675}, "O17": {"Vzz_1e21_V_per_m2": -6.69, "asymmetry": 0.93, "Vzz_axis": "along b", "isotope": "17O", "quadrupole_coupling_size_MHz": 4.14, "highest_NQR_line_MHz": 1.11}, "O18": {"Vzz_1e21_V_per_m2": 3.11, "asymmetry": 0.48, "Vzz_axis": "towards a neighbouring W", "isotope": "17O", "quadrupole_coupling_size_MHz": 1.93, "highest_NQR_line_MHz": 0.555}, "O19": {"Vzz_1e21_V_per_m2": 3.22, "asymmetry": 0.06, "Vzz_axis": "towards a neighbouring W", "isotope": "17O", "quadrupole_coupling_size_MHz": 1.99, "highest_NQR_line_MHz": 0.598}, "O20": {"Vzz_1e21_V_per_m2": -3.09, "asymmetry": 0.54, "Vzz_axis": "along b", "isotope": "17O", "quadrupole_coupling_size_MHz": 1.91, "highest_NQR_line_MHz": 0.545}, "O21": {"Vzz_1e21_V_per_m2": 4.16, "asymmetry": 0.45, "Vzz_axis": "along b (towards a neighbouring W)", "isotope": "17O", "quadrupole_coupling_size_MHz": 2.57, "highest_NQR_line_MHz": 0.744}, "O22": {"Vzz_1e21_V_per_m2": 5.13, "asymmetry": 0.12, "Vzz_axis": "along b (towards a neighbouring W)", "isotope": "17O", "quadrupole_coupling_size_MHz": 3.17, "highest_NQR_line_MHz": 0.949}, "O23": {"Vzz_1e21_V_per_m2": 2.34, "asymmetry": 0.66, "Vzz_axis": "along b (towards a neighbouring W)", "isotope": "17O", "quadrupole_coupling_size_MHz": 1.45, "highest_NQR_line_MHz": 0.405}, "O24": {"Vzz_1e21_V_per_m2": 5.03, "asymmetry": 0.08, "Vzz_axis": "along b (towards a neighbouring W)", "isotope": "17O", "quadrupole_coupling_size_MHz": 3.11, "highest_NQR_line_MHz": 0.933}, "O25": {"Vzz_1e21_V_per_m2": 4.62, "asymmetry": 0.18, "Vzz_axis": "along b (towards a neighbouring W)", "isotope": "17O", "quadrupole_coupling_size_MHz": 2.86, "highest_NQR_line_MHz": 0.853}, "O26": {"Vzz_1e21_V_per_m2": 4.13, "asymmetry": 0.3, "Vzz_axis": "along b (towards a neighbouring W)", "isotope": "17O", "quadrupole_coupling_size_MHz": 2.55, "highest_NQR_line_MHz": 0.753}, "O27": {"Vzz_1e21_V_per_m2": 5.01, "asymmetry": 0.21, "Vzz_axis": "along b (towards a neighbouring W)", "isotope": "17O", "quadrupole_coupling_size_MHz": 3.1, "highest_NQR_line_MHz": 0.923}, "O28": {"Vzz_1e21_V_per_m2": 5.57, "asymmetry": 0.15, "Vzz_axis": "along b (towards a neighbouring W)", "isotope": "17O", "quadrupole_coupling_size_MHz": 3.45, "highest_NQR_line_MHz": 1.03}, "O29": {"Vzz_1e21_V_per_m2": 2.92, "asymmetry": 0.64, "Vzz_axis": "along b (towards a neighbouring W)", "isotope": "17O", "quadrupole_coupling_size_MHz": 1.81, "highest_NQR_line_MHz": 0.507}, "O30": {"Vzz_1e21_V_per_m2": 3.62, "asymmetry": 0.48, "Vzz_axis": "along b (towards a neighbouring W)", "isotope": "17O", "quadrupole_coupling_size_MHz": 2.24, "highest_NQR_line_MHz": 0.644}}}, "structure": {"cell": {"a": 12.139, "b": 3.775, "c": 23.65, "beta": 94.77}, "sites": [["W", "2m", 0.0115, 0, 0.8232], ["W", "2m", 0.1155, 0, 0.3299], ["W", "2m", 0.1424, 0, 0.9731], ["W", "2m", 0.176, 0, 0.619], ["W", "2m", 0.2358, 0, 0.4861], ["W", "2m", 0.276, 0, 0.1225], ["W", "2m", 0.3037, 0, 0.7732], ["W", "2m", 0.4028, 0, 0.2755], ["W", "2m", 0.4325, 0, 0.9255], ["W", "2m", 0.4747, 0, 0.5682], ["O", "1a", 0, 0, 0], ["O", "1d", 0.5, 0, 0], ["O", "2m", 0.0371, 0, 0.6381], ["O", "2m", 0.0507, 0, 0.2591], ["O", "2m", 0.081, 0, 0.8954], ["O", "2m", 0.1254, 0, 0.5322], ["O", "2m", 0.1263, 0, 0.1537], ["O", "2m", 0.1629, 0, 0.7907], ["O", "2m", 0.1719, 0, 0.4158], ["O", "2m", 0.2098, 0, 0.0505], ["O", "2m", 0.252, 0, 0.687], ["O", "2m", 0.2562, 0, 0.3124], ["O", "2m", 0.2908, 0, 0.9483], ["O", "2m", 0.3197, 0, 0.5735], ["O", "2m", 0.3346, 0, 0.2061], ["O", "2m", 0.3689, 0, 0.8446], ["O", "2m", 0.4012, 0, 0.4795], ["O", "2m", 0.4178, 0, 0.1028], ["O", "2m", 0.4576, 0, 0.7429], ["O", "2m", 0.4657, 0, 0.3618], ["O", "2n", 0.0209, 0.5, 0.8172], ["O", "2n", 0.1077, 0.5, 0.3385], ["O", "2n", 0.1445, 0.5, 0.9729], ["O", "2n", 0.1822, 0.5, 0.6108], ["O", "2n", 0.2517, 0.5, 0.488], ["O", "2n", 0.2699, 0.5, 0.129], ["O", "2n", 0.3122, 0.5, 0.7651], ["O", "2n", 0.3964, 0.5, 0.2854], ["O", "2n", 0.4374, 0.5, 0.9221], ["O", "2n", 0.4725, 0.5, 0.5625]], "relaxed_in": "r²SCAN+U (U = 3 eV on W)", "starting_structure": "a measured one from the Crystallography Open Database"}, "ground_state": {"method": "r²SCAN+U", "program": "dft", "energy_above_hull_meV_per_atom": 8, "magnetic_order": "ferromagnetic", "kind_of_order_is_decided_in_this_method": false}, "notes_on_the_results": {"notes": ["By Löwdin's projections, O14's p orbital along the axis of Vzz holds 1.73 electrons, and the two across it 1.63 each on average; O17's p orbital along the axis of Vzz holds 1.75 electrons, and the two across it 1.63 each on average; O28's p orbital along the axis of Vzz holds 1.56 electrons, and the two across it 1.69 each on average. These counts move charge from anions to cations, so they compare only between sites with like neighbours, and to about 0.03 electron. In our tests an imbalance of under 0.2 electron followed the gradient poorly.", "At W1, W2, W3, W4, W5, W6, W7, W8, W9 and W10, a coarser mesh of k-points may change the gradient by up to a quarter, or by 0.04 × 10²¹ V/m² where it is small.", "We haven't compared a gradient at W1, W2, W3, W4, W5, W6, W7, W8, W9 and W10 with measurement, so the known error doesn't cover it.", "Where the asymmetry is near 1, Vzz's sign and axis say little.", "The remaining notes are on the crystal's structure and ground state.", "The magnetic order is undecided, since the lowest states are too close to rank with confidence.", "The electrons with a U may settle in several states, and this is the lowest that a search found in this cell.", "The ground state's Fermi level lies about 0.6 eV above a gap of about 1.4 eV, with 4 electrons between them for every 78 atoms.", "The crystal comes out as a metal with its U, which suits insulators: a U favours moments, and an order of charges or orbitals that would open a gap can be missed."]}, "run_times": {"this_property": ["r²SCAN+U single point with electric field gradients (78 atoms, 120 k-points, spin-polarised): 6.7 min on 32 vCPUs (AMD EPYC).", "r²SCAN+U single point with electric field gradients (78 atoms, 54 k-points, spin-polarised): 9.7 min on 16 vCPUs (AMD EPYC).", "r²SCAN+U single point (78 atoms, 120 k-points, spin-polarised): 12 min on 32 vCPUs (AMD EPYC).", "Together these used 13 vCPU-hours."]}}